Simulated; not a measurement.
{"formula": "Tl2HfSe3", "space_group": "P2_1/m", "property": "band gap under pressure", "method": {"name": "r²SCAN+rVV10, from cells of slightly less and more volume with the shape and atoms relaxed, at 0 K", "program": "dft", "known_error": "In our tests of r²SCAN on nine mostly stiff crystals without moments, the gap's dE/d ln V was on average 1.0 eV from the measured one and its dE/dP 7 meV per GPa, though a soft crystal's error per GPa can be many times that."}, "notes": ["The slopes leave out spin–orbit coupling, which can change them.", "The remaining notes are on the crystal's structure and ground state.", "Without spin–orbit coupling, a narrow gap in r²SCAN+rVV10 of a compound of Sb, Te, Hg or Tl can be too wide as well as too narrow.", "With spin–orbit coupling a gap in r²SCAN+rVV10 is usually too narrow, so it needn't be nearer the real one than the gap without."], "values": {"gap_slope_with_pressure_meV_per_GPa": -124, "gap_slope_with_log_volume_eV": 4.29, "least_direct_gap_slope_with_log_volume_eV": 4.33, "hydrostatic_bulk_modulus_GPa": 34.7}, "structure": {"cell": {"a": 8.146, "b": 3.882, "c": 10.623, "beta": 97.39}, "sites": [["Tl", "2e", 0.0639, 0.25, 0.1587], ["Tl", "2e", 0.7504, 0.25, 0.5038], ["Hf", "2e", 0.4101, 0.25, 0.8345], ["Se", "2e", 0.1307, 0.25, 0.69], ["Se", "2e", 0.4526, 0.25, 0.2891], ["Se", "2e", 0.6913, 0.25, 0.0139]], "relaxed_in": "r²SCAN+rVV10", "starting_structure": "a measured one from the Crystallography Open Database"}, "ground_state": {"method": "r²SCAN+rVV10", "program": "dft", "energy_above_hull_meV_per_atom": 0, "band_gap_eV": 0.74, "band_gap_with_spin_orbit_eV": 0.61, "magnetic_order": "none"}, "notes_on_the_results": {"notes": ["With 2% less and more volume (steps of 0.02 in ln V), and the shape and atoms relaxed, the pressure changes by +0.74 and −0.64 GPa, which is a bulk modulus of 34.7 GPa. Each 1% of volume changes a by 0.27%, b by 0.26% and c by 0.48%, and the angles too.", "The r²SCAN+rVV10 gap changes by −89 meV when squeezed and by +82 meV when stretched, so dE/d ln V is 4.29 eV and dE/dP is −123.7 meV per GPa.", "The least direct gap changes by −91 meV when squeezed and by +83 meV when stretched, so its dE/d ln V is 4.33 eV and its dE/dP is −124.8 meV per GPa."]}, "run_times": {"this_property": ["r²SCAN+rVV10 relaxation in a fixed cell, 9 runs (12 atoms, 120 k-points): from 12 s (4 steps) to 25 s (6 steps) on 16 vCPUs, summing to 2.8 min.", "r²SCAN+rVV10 single point with band energies, 3 runs (12 atoms, 72 k-points, bands at 48 k-points): 7 to 16 s each on 16 vCPUs (AMD EPYC), summing to 33 s.", "Together these used 54 vCPU-minutes."]}}